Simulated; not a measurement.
{"series": "Dopants on 4.17% of the Mo sites of 2H-MoS₂ (7.7×10²⁰ cm⁻³)", "what_changes": "the dopant", "about": "These values are gathered from the members' own records, and the series may have further members that aren't given here. A pair of members is compared in the methods that have both. The methods disagree on it if two put it in opposite orders, each by more than any stated margin, and it's otherwise too close to tell if one is within that margin. Signs are counted likewise. A percentage is null where the mean size is within the margin. Agreement between methods doesn't show that they're right.", "quantities": [{"quantity": "free electrons for each dopant, with holes negative", "methods_and_checks": ["Plane-wave PAW calculations in VASP 6.6.1 (our patched build) of ordered supercells with the undoped lattice, on r²SCAN's structures (with rVV10 in a layered host), with no spin–orbit coupling. Our own script unfolds their bands onto the host's."], "members": [{"member": "Ti", "note": "In r²SCAN and LAK its carriers are neither clearly free nor clearly bound. In HSE06 a band edge isn't well defined.", "HSE06": 0.0}, {"member": "V", "note": "In TASK the undoped host has a valley further into the gap than the edge that is followed.", "HSE06": -1.0, "r²SCAN": -1.0, "TASK": -1.0, "LAK": -1.0}, {"member": "Cr", "note": "In r²SCAN, TASK and LAK it has a moment. In r²SCAN and LAK a band edge isn't well defined. In TASK other states lie between the host's edges, so the cell's own gap is narrower. In TASK the undoped host has a valley further into the gap than the edge that is followed.", "r²SCAN": 0.0, "TASK": 0.0, "LAK": 0.0}, {"member": "Fe", "note": "It lowers its site's symmetry to the point group mm2. Another site or form lies close, and the other methods might prefer it. In r²SCAN, TASK and LAK it has a moment. In r²SCAN, TASK and LAK other states lie between the host's edges, so the cell's own gap is narrower. In TASK the undoped host has a valley further into the gap than the edge that is followed.", "r²SCAN": 0.0, "TASK": 0.0, "LAK": 0.0}, {"member": "Zr", "note": "In r²SCAN, TASK and LAK its carriers are neither clearly free nor clearly bound. In HSE06 a band edge isn't well defined. In TASK the undoped host has a valley further into the gap than the edge that is followed.", "HSE06": 0.0}, {"member": "Nb", "note": "In TASK the undoped host has a valley further into the gap than the edge that is followed.", "HSE06": -1.0, "r²SCAN": -1.0, "TASK": -1.0, "LAK": -1.0}, {"member": "Tc", "note": "It lowers its site's symmetry to the point group mm2. Another site or form lies close, and the other methods might prefer it. In r²SCAN, TASK and LAK it has a moment. In r²SCAN and LAK a band edge isn't well defined. In TASK other states lie between the host's edges, so the cell's own gap is narrower. In TASK the undoped host has a valley further into the gap than the edge that is followed.", "r²SCAN": 0.0, "TASK": 0.0, "LAK": 0.0}, {"member": "Ru", "note": "It lowers its site's symmetry to the point group mm2. Another site or form lies close, and the other methods might prefer it. In HSE06, r²SCAN, TASK and LAK a band edge isn't well defined. In TASK the undoped host has a valley further into the gap than the edge that is followed.", "HSE06": 0.0, "r²SCAN": 0.0, "TASK": 0.0, "LAK": 0.0}, {"member": "Sn", "note": "It lowers its site's symmetry to the point group mm2. Another site or form lies close, and the other methods might prefer it. In HSE06, r²SCAN, TASK and LAK it has a moment. In r²SCAN and TASK its carriers are neither clearly free nor clearly bound. In HSE06, r²SCAN, TASK and LAK a band edge isn't well defined. In TASK the undoped host has a valley further into the gap than the edge that is followed.", "HSE06": 0.0, "LAK": 0.0}, {"member": "Hf", "note": "In r²SCAN, TASK and LAK its carriers are neither clearly free nor clearly bound. In HSE06 a band edge isn't well defined. In TASK the undoped host has a valley further into the gap than the edge that is followed.", "HSE06": 0.0}, {"member": "Ta", "note": "In TASK the undoped host has a valley further into the gap than the edge that is followed.", "HSE06": -1.0, "r²SCAN": -1.0, "TASK": -1.0, "LAK": -1.0}, {"member": "W", "note": "In TASK other states lie between the host's edges, so the cell's own gap is narrower. In TASK the undoped host has a valley further into the gap than the edge that is followed.", "HSE06": 0.0, "r²SCAN": 0.0, "TASK": 0.0, "LAK": 0.0}, {"member": "Re", "note": "In TASK the undoped host has a valley further into the gap than the edge that is followed.", "HSE06": 1.0, "r²SCAN": 1.0, "TASK": 1.0, "LAK": 1.0}, {"member": "Os", "note": "It lowers its site's symmetry to the point group mm2. In HSE06 a band edge isn't well defined. In r²SCAN, TASK and LAK other states lie between the host's edges, so the cell's own gap is narrower. In TASK the undoped host has a valley further into the gap than the edge that is followed.", "HSE06": 0.0, "r²SCAN": 0.0, "TASK": 0.0, "LAK": 0.0}], "agreement": {"margin": 0.15, "all methods": {"on_each_member's_sign": {"agree": 4, "disagree": 0, "too_close_to_tell": 7}, "on_each_pair's_order": {"agree": 31, "disagree": 0, "too_close_to_tell": 21}}, "LAK against HSE06": {"on_each_member's_sign": {"agree": 4, "disagree": 0, "too_close_to_tell": 4}, "on_each_pair's_order": {"agree": 19, "disagree": 0, "too_close_to_tell": 9}, "mean_difference": 0.0, "mean_absolute_difference_as_percent_of_the_mean_size": 0.0, "mean_absolute_difference_in_changes_between_members_as_percent_of_their_mean_size": 0.0}, "r²SCAN against HSE06": {"on_each_member's_sign": {"agree": 4, "disagree": 0, "too_close_to_tell": 3}, "on_each_pair's_order": {"agree": 15, "disagree": 0, "too_close_to_tell": 6}, "mean_difference": 0.0, "mean_absolute_difference_as_percent_of_the_mean_size": 0.0, "mean_absolute_difference_in_changes_between_members_as_percent_of_their_mean_size": 0.0}, "TASK against HSE06": {"on_each_member's_sign": {"agree": 4, "disagree": 0, "too_close_to_tell": 3}, "on_each_pair's_order": {"agree": 15, "disagree": 0, "too_close_to_tell": 6}, "mean_difference": 0.0, "mean_absolute_difference_as_percent_of_the_mean_size": 0.0, "mean_absolute_difference_in_changes_between_members_as_percent_of_their_mean_size": 0.0}}}, {"quantity": "the gap between the cell's own filled and empty bands, at the undoped lattice, in eV", "methods_and_checks": ["Plane-wave PAW calculations in VASP 6.6.1 (our patched build) of ordered supercells with the undoped lattice, on r²SCAN's structures (with rVV10 in a layered host), with no spin–orbit coupling. Our own script unfolds their bands onto the host's. It's over the k-points that were run, and counts the dopant's own bands. It's negative where they overlap, and isn't given where the carriers are clearly free or a band is partly filled."], "members": [{"member": "Ti", "note": "In r²SCAN and LAK its carriers are neither clearly free nor clearly bound. In HSE06 a band edge isn't well defined.", "HSE06": 0.345, "r²SCAN": 0.153, "LAK": 0.183}, {"member": "V", "note": "In TASK the undoped host has a valley further into the gap than the edge that is followed."}, {"member": "Cr", "note": "In r²SCAN, TASK and LAK it has a moment. In r²SCAN and LAK a band edge isn't well defined. In TASK other states lie between the host's edges, so the cell's own gap is narrower. In TASK the undoped host has a valley further into the gap than the edge that is followed.", "r²SCAN": 0.559, "TASK": 0.581, "LAK": 0.564}, {"member": "Fe", "note": "It lowers its site's symmetry to the point group mm2. Another site or form lies close, and the other methods might prefer it. In r²SCAN, TASK and LAK it has a moment. In r²SCAN, TASK and LAK other states lie between the host's edges, so the cell's own gap is narrower. In TASK the undoped host has a valley further into the gap than the edge that is followed.", "r²SCAN": 0.275, "TASK": 0.254, "LAK": 0.317}, {"member": "Zr", "note": "In r²SCAN, TASK and LAK its carriers are neither clearly free nor clearly bound. In HSE06 a band edge isn't well defined. In TASK the undoped host has a valley further into the gap than the edge that is followed.", "HSE06": 0.333, "r²SCAN": 0.153, "TASK": 0.197, "LAK": 0.181}, {"member": "Nb", "note": "In TASK the undoped host has a valley further into the gap than the edge that is followed."}, {"member": "Tc", "note": "It lowers its site's symmetry to the point group mm2. Another site or form lies close, and the other methods might prefer it. In r²SCAN, TASK and LAK it has a moment. In r²SCAN and LAK a band edge isn't well defined. In TASK other states lie between the host's edges, so the cell's own gap is narrower. In TASK the undoped host has a valley further into the gap than the edge that is followed.", "r²SCAN": 0.18, "TASK": 0.176, "LAK": 0.292}, {"member": "Ru", "note": "It lowers its site's symmetry to the point group mm2. Another site or form lies close, and the other methods might prefer it. In HSE06, r²SCAN, TASK and LAK a band edge isn't well defined. In TASK the undoped host has a valley further into the gap than the edge that is followed.", "HSE06": 0.949, "r²SCAN": 0.4, "TASK": 0.461, "LAK": 0.476}, {"member": "Sn", "note": "It lowers its site's symmetry to the point group mm2. Another site or form lies close, and the other methods might prefer it. In HSE06, r²SCAN, TASK and LAK it has a moment. In r²SCAN and TASK its carriers are neither clearly free nor clearly bound. In HSE06, r²SCAN, TASK and LAK a band edge isn't well defined. In TASK the undoped host has a valley further into the gap than the edge that is followed.", "HSE06": 0.497, "r²SCAN": 0.101, "TASK": 0.161, "LAK": 0.21}, {"member": "Hf", "note": "In r²SCAN, TASK and LAK its carriers are neither clearly free nor clearly bound. In HSE06 a band edge isn't well defined. In TASK the undoped host has a valley further into the gap than the edge that is followed.", "HSE06": 0.32, "r²SCAN": 0.158, "TASK": 0.203, "LAK": 0.186}, {"member": "Ta", "note": "In TASK the undoped host has a valley further into the gap than the edge that is followed."}, {"member": "W", "note": "In TASK other states lie between the host's edges, so the cell's own gap is narrower. In TASK the undoped host has a valley further into the gap than the edge that is followed.", "HSE06": 1.483, "r²SCAN": 1.029, "TASK": 1.147, "LAK": 1.077}, {"member": "Re", "note": "In TASK the undoped host has a valley further into the gap than the edge that is followed."}, {"member": "Os", "note": "It lowers its site's symmetry to the point group mm2. In HSE06 a band edge isn't well defined. In r²SCAN, TASK and LAK other states lie between the host's edges, so the cell's own gap is narrower. In TASK the undoped host has a valley further into the gap than the edge that is followed.", "HSE06": 0.969, "r²SCAN": 0.435, "TASK": 0.522, "LAK": 0.51}], "agreement": {"margin": 0.01, "all methods": {"on_each_member's_sign": {"agree": 10, "disagree": 0}, "on_each_pair's_order": {"agree": 37, "disagree": 5, "too_close_to_tell": 3}}, "LAK against r²SCAN": {"on_each_member's_sign": {"agree": 10, "disagree": 0}, "on_each_pair's_order": {"agree": 39, "disagree": 3, "too_close_to_tell": 3}, "mean_difference": 0.0553, "mean_absolute_difference_as_percent_of_the_mean_size": 16.1, "mean_absolute_difference_in_changes_between_members_as_percent_of_their_mean_size": 14.2}, "TASK against r²SCAN": {"on_each_member's_sign": {"agree": 9, "disagree": 0}, "on_each_pair's_order": {"agree": 33, "disagree": 2, "too_close_to_tell": 1}, "mean_difference": 0.0458, "mean_absolute_difference_as_percent_of_the_mean_size": 14.0, "mean_absolute_difference_in_changes_between_members_as_percent_of_their_mean_size": 16.2}, "HSE06 against r²SCAN": {"on_each_member's_sign": {"agree": 7, "disagree": 0}, "on_each_pair's_order": {"agree": 15, "disagree": 3, "too_close_to_tell": 3}, "mean_difference": 0.352, "mean_absolute_difference_as_percent_of_the_mean_size": 101.6, "mean_absolute_difference_in_changes_between_members_as_percent_of_their_mean_size": 59.3}}}, {"quantity": "the change in the gap between the host's band edges, at the undoped lattice, in eV", "methods_and_checks": ["Plane-wave PAW calculations in VASP 6.6.1 (our patched build) of ordered supercells with the undoped lattice, on r²SCAN's structures (with rVV10 in a layered host), with no spin–orbit coupling. Our own script unfolds their bands onto the host's. None of these functionals has the carriers' dynamical screening, which narrows a real doped crystal's gap, and only the hybrid has part of their exchange. The gap's narrowing by carriers missed our check: for Si in β-Ga₂O₃ and Zn in GaAs, HSE06 gave only about 12% of that inferred from measurements, and the meta-GGAs about 5%. It missed our check on the differences between one host's dopants. The array's shape matters. For 147 dopants in two shapes of cell, scaled to one concentration, r²SCAN's change of gap differed by a median of 0.012 eV (28% of it), and for one in ten by over 0.04 eV, or more than its own size. The edges are the host's own, at Γ and at 0.53 of the way from Γ to K, and each is the mean of any states that the dopant splits, at one k-point of the cell. Its own states, a split-off one or another valley may lie further into the gap."], "members": [{"member": "Ti", "note": "In r²SCAN and LAK its carriers are neither clearly free nor clearly bound. In HSE06 a band edge isn't well defined.", "r²SCAN": -0.087, "LAK": -0.096}, {"member": "V", "note": "In TASK the undoped host has a valley further into the gap than the edge that is followed.", "HSE06": -0.114, "r²SCAN": -0.046, "TASK": -0.06, "LAK": -0.053}, {"member": "Cr", "note": "In r²SCAN, TASK and LAK it has a moment. In r²SCAN and LAK a band edge isn't well defined. In TASK other states lie between the host's edges, so the cell's own gap is narrower. In TASK the undoped host has a valley further into the gap than the edge that is followed.", "TASK": 0.081}, {"member": "Fe", "note": "It lowers its site's symmetry to the point group mm2. Another site or form lies close, and the other methods might prefer it. In r²SCAN, TASK and LAK it has a moment. In r²SCAN, TASK and LAK other states lie between the host's edges, so the cell's own gap is narrower. In TASK the undoped host has a valley further into the gap than the edge that is followed.", "r²SCAN": 0.005, "TASK": -0.012, "LAK": 0.021}, {"member": "Zr", "note": "In r²SCAN, TASK and LAK its carriers are neither clearly free nor clearly bound. In HSE06 a band edge isn't well defined. In TASK the undoped host has a valley further into the gap than the edge that is followed.", "r²SCAN": -0.08, "TASK": -0.103, "LAK": -0.088}, {"member": "Nb", "note": "In TASK the undoped host has a valley further into the gap than the edge that is followed.", "HSE06": -0.108, "r²SCAN": -0.042, "TASK": -0.056, "LAK": -0.047}, {"member": "Tc", "note": "It lowers its site's symmetry to the point group mm2. Another site or form lies close, and the other methods might prefer it. In r²SCAN, TASK and LAK it has a moment. In r²SCAN and LAK a band edge isn't well defined. In TASK other states lie between the host's edges, so the cell's own gap is narrower. In TASK the undoped host has a valley further into the gap than the edge that is followed.", "TASK": 0.037}, {"member": "Ru", "note": "It lowers its site's symmetry to the point group mm2. Another site or form lies close, and the other methods might prefer it. In HSE06, r²SCAN, TASK and LAK a band edge isn't well defined. In TASK the undoped host has a valley further into the gap than the edge that is followed."}, {"member": "Sn", "note": "It lowers its site's symmetry to the point group mm2. Another site or form lies close, and the other methods might prefer it. In HSE06, r²SCAN, TASK and LAK it has a moment. In r²SCAN and TASK its carriers are neither clearly free nor clearly bound. In HSE06, r²SCAN, TASK and LAK a band edge isn't well defined. In TASK the undoped host has a valley further into the gap than the edge that is followed."}, {"member": "Hf", "note": "In r²SCAN, TASK and LAK its carriers are neither clearly free nor clearly bound. In HSE06 a band edge isn't well defined. In TASK the undoped host has a valley further into the gap than the edge that is followed.", "r²SCAN": -0.075, "TASK": -0.098, "LAK": -0.082}, {"member": "Ta", "note": "In TASK the undoped host has a valley further into the gap than the edge that is followed.", "HSE06": -0.102, "r²SCAN": -0.039, "TASK": -0.054, "LAK": -0.044}, {"member": "W", "note": "In TASK other states lie between the host's edges, so the cell's own gap is narrower. In TASK the undoped host has a valley further into the gap than the edge that is followed.", "HSE06": 0.001, "r²SCAN": 0.002, "TASK": 0.009, "LAK": 0.001}, {"member": "Re", "note": "In TASK the undoped host has a valley further into the gap than the edge that is followed.", "HSE06": 0.002, "r²SCAN": -0.012, "TASK": -0.011, "LAK": -0.005}, {"member": "Os", "note": "It lowers its site's symmetry to the point group mm2. In HSE06 a band edge isn't well defined. In r²SCAN, TASK and LAK other states lie between the host's edges, so the cell's own gap is narrower. In TASK the undoped host has a valley further into the gap than the edge that is followed.", "r²SCAN": 0.054, "TASK": 0.089, "LAK": 0.055}], "agreement": {"margin": 0.01, "all methods": {"on_each_member's_sign": {"agree": 7, "disagree": 1, "too_close_to_tell": 2}, "on_each_pair's_order": {"agree": 37, "disagree": 1, "too_close_to_tell": 7}}, "r²SCAN against TASK": {"on_each_member's_sign": {"agree": 7, "disagree": 0, "too_close_to_tell": 2}, "on_each_pair's_order": {"agree": 30, "disagree": 0, "too_close_to_tell": 6}, "mean_difference": 0.007, "mean_absolute_difference_as_percent_of_the_mean_size": 30.3, "mean_absolute_difference_in_changes_between_members_as_percent_of_their_mean_size": 29.2}, "LAK against TASK": {"on_each_member's_sign": {"agree": 6, "disagree": 1, "too_close_to_tell": 2}, "on_each_pair's_order": {"agree": 29, "disagree": 1, "too_close_to_tell": 6}, "mean_difference": 0.006, "mean_absolute_difference_as_percent_of_the_mean_size": 28.0, "mean_absolute_difference_in_changes_between_members_as_percent_of_their_mean_size": 29.3}, "HSE06 against TASK": {"on_each_member's_sign": {"agree": 3, "disagree": 0, "too_close_to_tell": 2}, "on_each_pair's_order": {"agree": 6, "disagree": 0, "too_close_to_tell": 4}, "mean_difference": -0.0298, "mean_absolute_difference_as_percent_of_the_mean_size": 92.1, "mean_absolute_difference_in_changes_between_members_as_percent_of_their_mean_size": 97.3}}}, {"quantity": "the change in the gap once the lattice is free, in eV", "methods_and_checks": ["Plane-wave PAW calculations in VASP 6.6.1 (our patched build) of ordered supercells with the undoped lattice, on r²SCAN's structures (with rVV10 in a layered host), with no spin–orbit coupling. Our own script unfolds their bands onto the host's. None of these functionals has the carriers' dynamical screening, which narrows a real doped crystal's gap, and only the hybrid has part of their exchange. The gap's narrowing by carriers missed our check: for Si in β-Ga₂O₃ and Zn in GaAs, HSE06 gave only about 12% of that inferred from measurements, and the meta-GGAs about 5%. It missed our check on the differences between one host's dopants. The array's shape matters. For 147 dopants in two shapes of cell, scaled to one concentration, r²SCAN's change of gap differed by a median of 0.012 eV (28% of it), and for one in ten by over 0.04 eV, or more than its own size. The edges are the host's own, at Γ and at 0.53 of the way from Γ to K, and each is the mean of any states that the dopant splits, at one k-point of the cell. Its own states, a split-off one or another valley may lie further into the gap. To that is added the undoped host's change of gap, in r²SCAN+rVV10, under the strain that would free the doped cell."], "members": [{"member": "Ti", "note": "In r²SCAN and LAK its carriers are neither clearly free nor clearly bound. In HSE06 a band edge isn't well defined.", "r²SCAN": -0.15, "LAK": -0.159}, {"member": "V", "note": "In TASK the undoped host has a valley further into the gap than the edge that is followed.", "HSE06": -0.164, "r²SCAN": -0.096, "TASK": -0.111, "LAK": -0.103}, {"member": "Cr", "note": "In r²SCAN, TASK and LAK it has a moment. In r²SCAN and LAK a band edge isn't well defined. In TASK other states lie between the host's edges, so the cell's own gap is narrower. In TASK the undoped host has a valley further into the gap than the edge that is followed.", "TASK": 0.079}, {"member": "Fe", "note": "It lowers its site's symmetry to the point group mm2. Another site or form lies close, and the other methods might prefer it. In r²SCAN, TASK and LAK it has a moment. In r²SCAN, TASK and LAK other states lie between the host's edges, so the cell's own gap is narrower. In TASK the undoped host has a valley further into the gap than the edge that is followed.", "r²SCAN": -0.005, "TASK": -0.023, "LAK": 0.011}, {"member": "Zr", "note": "In r²SCAN, TASK and LAK its carriers are neither clearly free nor clearly bound. In HSE06 a band edge isn't well defined. In TASK the undoped host has a valley further into the gap than the edge that is followed.", "r²SCAN": -0.148, "TASK": -0.172, "LAK": -0.156}, {"member": "Nb", "note": "In TASK the undoped host has a valley further into the gap than the edge that is followed.", "HSE06": -0.159, "r²SCAN": -0.094, "TASK": -0.107, "LAK": -0.098}, {"member": "Tc", "note": "It lowers its site's symmetry to the point group mm2. Another site or form lies close, and the other methods might prefer it. In r²SCAN, TASK and LAK it has a moment. In r²SCAN and LAK a band edge isn't well defined. In TASK other states lie between the host's edges, so the cell's own gap is narrower. In TASK the undoped host has a valley further into the gap than the edge that is followed.", "TASK": 0.033}, {"member": "Ru", "note": "It lowers its site's symmetry to the point group mm2. Another site or form lies close, and the other methods might prefer it. In HSE06, r²SCAN, TASK and LAK a band edge isn't well defined. In TASK the undoped host has a valley further into the gap than the edge that is followed."}, {"member": "Sn", "note": "It lowers its site's symmetry to the point group mm2. Another site or form lies close, and the other methods might prefer it. In HSE06, r²SCAN, TASK and LAK it has a moment. In r²SCAN and TASK its carriers are neither clearly free nor clearly bound. In HSE06, r²SCAN, TASK and LAK a band edge isn't well defined. In TASK the undoped host has a valley further into the gap than the edge that is followed."}, {"member": "Hf", "note": "In r²SCAN, TASK and LAK its carriers are neither clearly free nor clearly bound. In HSE06 a band edge isn't well defined. In TASK the undoped host has a valley further into the gap than the edge that is followed.", "r²SCAN": -0.141, "TASK": -0.164, "LAK": -0.149}, {"member": "Ta", "note": "In TASK the undoped host has a valley further into the gap than the edge that is followed.", "HSE06": -0.154, "r²SCAN": -0.09, "TASK": -0.105, "LAK": -0.096}, {"member": "W", "note": "In TASK other states lie between the host's edges, so the cell's own gap is narrower. In TASK the undoped host has a valley further into the gap than the edge that is followed.", "HSE06": 0.001, "r²SCAN": 0.003, "TASK": 0.009, "LAK": 0.001}, {"member": "Re", "note": "In TASK the undoped host has a valley further into the gap than the edge that is followed.", "HSE06": -0.009, "r²SCAN": -0.023, "TASK": -0.022, "LAK": -0.017}, {"member": "Os", "note": "It lowers its site's symmetry to the point group mm2. In HSE06 a band edge isn't well defined. In r²SCAN, TASK and LAK other states lie between the host's edges, so the cell's own gap is narrower. In TASK the undoped host has a valley further into the gap than the edge that is followed.", "r²SCAN": 0.047, "TASK": 0.083, "LAK": 0.049}], "agreement": {"margin": 0.01, "all methods": {"on_each_member's_sign": {"agree": 7, "disagree": 1, "too_close_to_tell": 2}, "on_each_pair's_order": {"agree": 36, "disagree": 0, "too_close_to_tell": 9}}, "r²SCAN against TASK": {"on_each_member's_sign": {"agree": 7, "disagree": 0, "too_close_to_tell": 2}, "on_each_pair's_order": {"agree": 30, "disagree": 0, "too_close_to_tell": 6}, "mean_difference": 0.00722, "mean_absolute_difference_as_percent_of_the_mean_size": 19.0, "mean_absolute_difference_in_changes_between_members_as_percent_of_their_mean_size": 20.4}, "LAK against TASK": {"on_each_member's_sign": {"agree": 7, "disagree": 1, "too_close_to_tell": 1}, "on_each_pair's_order": {"agree": 30, "disagree": 0, "too_close_to_tell": 6}, "mean_difference": 0.006, "mean_absolute_difference_as_percent_of_the_mean_size": 17.3, "mean_absolute_difference_in_changes_between_members_as_percent_of_their_mean_size": 20.3}, "HSE06 against TASK": {"on_each_member's_sign": {"agree": 3, "disagree": 0, "too_close_to_tell": 2}, "on_each_pair's_order": {"agree": 6, "disagree": 0, "too_close_to_tell": 4}, "mean_difference": -0.0298, "mean_absolute_difference_as_percent_of_the_mean_size": 49.4, "mean_absolute_difference_in_changes_between_members_as_percent_of_their_mean_size": 54.2}}}, {"quantity": "the lattice's mean linear strain over the dopants' density, in Å³", "methods_and_checks": [{"for": ["Ti", "V", "Cr", "Fe", "Zr", "Nb", "Tc", "Ru", "Sn", "Hf", "Ta", "W", "Os"], "about": "r²SCAN+rVV10 in VASP 6.6.1 (our patched build): the stress of an ordered supercell, relaxed at the undoped lattice, over the host's stiffness. Against measured lattices, for 17 dopants in Si, Ge, diamond, GaAs, GaSb and two oxides, the median error in the strain over the dopants' density was 0.25 Å³, or 9%, with every sign right, which passed our check. In those oxides, Nb's in SrTiO₃ was 1% too large, and Sn's in In₂O₃ 37% too small. It has no layered host."}, {"for": ["Re"], "about": "r²SCAN+rVV10 in VASP 6.6.1 (our patched build): the stress of an ordered supercell, relaxed at the undoped lattice, over the host's stiffness. Against measured lattices, for 17 dopants in Si, Ge, diamond, GaAs, GaSb and two oxides, the median error in the strain over the dopants' density was 0.25 Å³, or 9%, with every sign right, which passed our check. In those oxides, Nb's in SrTiO₃ was 1% too large, and Sn's in In₂O₃ 37% too small. It has no layered host. "}], "members": [{"member": "Ti", "note": "In r²SCAN and LAK its carriers are neither clearly free nor clearly bound. In HSE06 a band edge isn't well defined.", "r²SCAN+rVV10": -1.01}, {"member": "V", "note": "In TASK the undoped host has a valley further into the gap than the edge that is followed.", "r²SCAN+rVV10": -2.89}, {"member": "Cr", "note": "In r²SCAN, TASK and LAK it has a moment. In r²SCAN and LAK a band edge isn't well defined. In TASK other states lie between the host's edges, so the cell's own gap is narrower. In TASK the undoped host has a valley further into the gap than the edge that is followed.", "r²SCAN+rVV10": -1.56}, {"member": "Fe", "note": "It lowers its site's symmetry to the point group mm2. Another site or form lies close, and the other methods might prefer it. In r²SCAN, TASK and LAK it has a moment. In r²SCAN, TASK and LAK other states lie between the host's edges, so the cell's own gap is narrower. In TASK the undoped host has a valley further into the gap than the edge that is followed.", "r²SCAN+rVV10": -0.94}, {"member": "Zr", "note": "In r²SCAN, TASK and LAK its carriers are neither clearly free nor clearly bound. In HSE06 a band edge isn't well defined. In TASK the undoped host has a valley further into the gap than the edge that is followed.", "r²SCAN+rVV10": 1.68}, {"member": "Nb", "note": "In TASK the undoped host has a valley further into the gap than the edge that is followed.", "r²SCAN+rVV10": -0.77}, {"member": "Tc", "note": "It lowers its site's symmetry to the point group mm2. Another site or form lies close, and the other methods might prefer it. In r²SCAN, TASK and LAK it has a moment. In r²SCAN and LAK a band edge isn't well defined. In TASK other states lie between the host's edges, so the cell's own gap is narrower. In TASK the undoped host has a valley further into the gap than the edge that is followed.", "r²SCAN+rVV10": -0.09}, {"member": "Ru", "note": "It lowers its site's symmetry to the point group mm2. Another site or form lies close, and the other methods might prefer it. In HSE06, r²SCAN, TASK and LAK a band edge isn't well defined. In TASK the undoped host has a valley further into the gap than the edge that is followed.", "r²SCAN+rVV10": 0.26}, {"member": "Sn", "note": "It lowers its site's symmetry to the point group mm2. Another site or form lies close, and the other methods might prefer it. In HSE06, r²SCAN, TASK and LAK it has a moment. In r²SCAN and TASK its carriers are neither clearly free nor clearly bound. In HSE06, r²SCAN, TASK and LAK a band edge isn't well defined. In TASK the undoped host has a valley further into the gap than the edge that is followed.", "r²SCAN+rVV10": 4.67}, {"member": "Hf", "note": "In r²SCAN, TASK and LAK its carriers are neither clearly free nor clearly bound. In HSE06 a band edge isn't well defined. In TASK the undoped host has a valley further into the gap than the edge that is followed.", "r²SCAN+rVV10": 1.14}, {"member": "Ta", "note": "In TASK the undoped host has a valley further into the gap than the edge that is followed.", "r²SCAN+rVV10": -0.8}, {"member": "W", "note": "In TASK other states lie between the host's edges, so the cell's own gap is narrower. In TASK the undoped host has a valley further into the gap than the edge that is followed.", "r²SCAN+rVV10": 0.05}, {"member": "Re", "note": "In TASK the undoped host has a valley further into the gap than the edge that is followed.", "r²SCAN+rVV10": -0.82}, {"member": "Os", "note": "It lowers its site's symmetry to the point group mm2. In HSE06 a band edge isn't well defined. In r²SCAN, TASK and LAK other states lie between the host's edges, so the cell's own gap is narrower. In TASK the undoped host has a valley further into the gap than the edge that is followed.", "r²SCAN+rVV10": 0.43}]}, {"quantity": "the strain across c over the dopants' density, in Å³", "methods_and_checks": [{"for": ["Ti", "V", "Cr", "Fe", "Zr", "Nb", "Tc", "Ru", "Sn", "Hf", "Ta", "W", "Os"], "about": "r²SCAN+rVV10 in VASP 6.6.1 (our patched build): the stress of an ordered supercell, relaxed at the undoped lattice, over the host's stiffness. Against measured lattices, for 17 dopants in Si, Ge, diamond, GaAs, GaSb and two oxides, the median error in the strain over the dopants' density was 0.25 Å³, or 9%, with every sign right, which passed our check. In those oxides, Nb's in SrTiO₃ was 1% too large, and Sn's in In₂O₃ 37% too small. It has no layered host."}, {"for": ["Re"], "about": "r²SCAN+rVV10 in VASP 6.6.1 (our patched build): the stress of an ordered supercell, relaxed at the undoped lattice, over the host's stiffness. Against measured lattices, for 17 dopants in Si, Ge, diamond, GaAs, GaSb and two oxides, the median error in the strain over the dopants' density was 0.25 Å³, or 9%, with every sign right, which passed our check. In those oxides, Nb's in SrTiO₃ was 1% too large, and Sn's in In₂O₃ 37% too small. It has no layered host. "}], "members": [{"member": "Ti", "note": "In r²SCAN and LAK its carriers are neither clearly free nor clearly bound. In HSE06 a band edge isn't well defined.", "r²SCAN+rVV10": 5.25}, {"member": "V", "note": "In TASK the undoped host has a valley further into the gap than the edge that is followed.", "r²SCAN+rVV10": 1.51}, {"member": "Cr", "note": "In r²SCAN, TASK and LAK it has a moment. In r²SCAN and LAK a band edge isn't well defined. In TASK other states lie between the host's edges, so the cell's own gap is narrower. In TASK the undoped host has a valley further into the gap than the edge that is followed.", "r²SCAN+rVV10": -1.76}, {"member": "Fe", "note": "It lowers its site's symmetry to the point group mm2. Another site or form lies close, and the other methods might prefer it. In r²SCAN, TASK and LAK it has a moment. In r²SCAN, TASK and LAK other states lie between the host's edges, so the cell's own gap is narrower. In TASK the undoped host has a valley further into the gap than the edge that is followed.", "r²SCAN+rVV10": -0.08}, {"member": "Zr", "note": "In r²SCAN, TASK and LAK its carriers are neither clearly free nor clearly bound. In HSE06 a band edge isn't well defined. In TASK the undoped host has a valley further into the gap than the edge that is followed.", "r²SCAN+rVV10": 9.29}, {"member": "Nb", "note": "In TASK the undoped host has a valley further into the gap than the edge that is followed.", "r²SCAN+rVV10": 4.4}, {"member": "Tc", "note": "It lowers its site's symmetry to the point group mm2. Another site or form lies close, and the other methods might prefer it. In r²SCAN, TASK and LAK it has a moment. In r²SCAN and LAK a band edge isn't well defined. In TASK other states lie between the host's edges, so the cell's own gap is narrower. In TASK the undoped host has a valley further into the gap than the edge that is followed.", "r²SCAN+rVV10": 0.36}, {"member": "Ru", "note": "It lowers its site's symmetry to the point group mm2. Another site or form lies close, and the other methods might prefer it. In HSE06, r²SCAN, TASK and LAK a band edge isn't well defined. In TASK the undoped host has a valley further into the gap than the edge that is followed.", "r²SCAN+rVV10": 1.13}, {"member": "Sn", "note": "It lowers its site's symmetry to the point group mm2. Another site or form lies close, and the other methods might prefer it. In HSE06, r²SCAN, TASK and LAK it has a moment. In r²SCAN and TASK its carriers are neither clearly free nor clearly bound. In HSE06, r²SCAN, TASK and LAK a band edge isn't well defined. In TASK the undoped host has a valley further into the gap than the edge that is followed.", "r²SCAN+rVV10": 9.09}, {"member": "Hf", "note": "In r²SCAN, TASK and LAK its carriers are neither clearly free nor clearly bound. In HSE06 a band edge isn't well defined. In TASK the undoped host has a valley further into the gap than the edge that is followed.", "r²SCAN+rVV10": 8.36}, {"member": "Ta", "note": "In TASK the undoped host has a valley further into the gap than the edge that is followed.", "r²SCAN+rVV10": 4.34}, {"member": "W", "note": "In TASK other states lie between the host's edges, so the cell's own gap is narrower. In TASK the undoped host has a valley further into the gap than the edge that is followed.", "r²SCAN+rVV10": 0.03}, {"member": "Re", "note": "In TASK the undoped host has a valley further into the gap than the edge that is followed.", "r²SCAN+rVV10": 0.13}, {"member": "Os", "note": "It lowers its site's symmetry to the point group mm2. In HSE06 a band edge isn't well defined. In r²SCAN, TASK and LAK other states lie between the host's edges, so the cell's own gap is narrower. In TASK the undoped host has a valley further into the gap than the edge that is followed.", "r²SCAN+rVV10": 1.23}]}, {"quantity": "the strain along c over the dopants' density, in Å³", "methods_and_checks": [{"for": ["Ti", "V", "Cr", "Fe", "Zr", "Nb", "Tc", "Ru", "Sn", "Hf", "Ta", "W", "Os"], "about": "r²SCAN+rVV10 in VASP 6.6.1 (our patched build): the stress of an ordered supercell, relaxed at the undoped lattice, over the host's stiffness. Against measured lattices, for 17 dopants in Si, Ge, diamond, GaAs, GaSb and two oxides, the median error in the strain over the dopants' density was 0.25 Å³, or 9%, with every sign right, which passed our check. In those oxides, Nb's in SrTiO₃ was 1% too large, and Sn's in In₂O₃ 37% too small. It has no layered host."}, {"for": ["Re"], "about": "r²SCAN+rVV10 in VASP 6.6.1 (our patched build): the stress of an ordered supercell, relaxed at the undoped lattice, over the host's stiffness. Against measured lattices, for 17 dopants in Si, Ge, diamond, GaAs, GaSb and two oxides, the median error in the strain over the dopants' density was 0.25 Å³, or 9%, with every sign right, which passed our check. In those oxides, Nb's in SrTiO₃ was 1% too large, and Sn's in In₂O₃ 37% too small. It has no layered host. "}], "members": [{"member": "Ti", "note": "In r²SCAN and LAK its carriers are neither clearly free nor clearly bound. In HSE06 a band edge isn't well defined.", "r²SCAN+rVV10": -13.51}, {"member": "V", "note": "In TASK the undoped host has a valley further into the gap than the edge that is followed.", "r²SCAN+rVV10": -11.71}, {"member": "Cr", "note": "In r²SCAN, TASK and LAK it has a moment. In r²SCAN and LAK a band edge isn't well defined. In TASK other states lie between the host's edges, so the cell's own gap is narrower. In TASK the undoped host has a valley further into the gap than the edge that is followed.", "r²SCAN+rVV10": -1.16}, {"member": "Fe", "note": "It lowers its site's symmetry to the point group mm2. Another site or form lies close, and the other methods might prefer it. In r²SCAN, TASK and LAK it has a moment. In r²SCAN, TASK and LAK other states lie between the host's edges, so the cell's own gap is narrower. In TASK the undoped host has a valley further into the gap than the edge that is followed.", "r²SCAN+rVV10": -2.64}, {"member": "Zr", "note": "In r²SCAN, TASK and LAK its carriers are neither clearly free nor clearly bound. In HSE06 a band edge isn't well defined. In TASK the undoped host has a valley further into the gap than the edge that is followed.", "r²SCAN+rVV10": -13.52}, {"member": "Nb", "note": "In TASK the undoped host has a valley further into the gap than the edge that is followed.", "r²SCAN+rVV10": -11.1}, {"member": "Tc", "note": "It lowers its site's symmetry to the point group mm2. Another site or form lies close, and the other methods might prefer it. In r²SCAN, TASK and LAK it has a moment. In r²SCAN and LAK a band edge isn't well defined. In TASK other states lie between the host's edges, so the cell's own gap is narrower. In TASK the undoped host has a valley further into the gap than the edge that is followed.", "r²SCAN+rVV10": -1.0}, {"member": "Ru", "note": "It lowers its site's symmetry to the point group mm2. Another site or form lies close, and the other methods might prefer it. In HSE06, r²SCAN, TASK and LAK a band edge isn't well defined. In TASK the undoped host has a valley further into the gap than the edge that is followed.", "r²SCAN+rVV10": -1.48}, {"member": "Sn", "note": "It lowers its site's symmetry to the point group mm2. Another site or form lies close, and the other methods might prefer it. In HSE06, r²SCAN, TASK and LAK it has a moment. In r²SCAN and TASK its carriers are neither clearly free nor clearly bound. In HSE06, r²SCAN, TASK and LAK a band edge isn't well defined. In TASK the undoped host has a valley further into the gap than the edge that is followed.", "r²SCAN+rVV10": -4.17}, {"member": "Hf", "note": "In r²SCAN, TASK and LAK its carriers are neither clearly free nor clearly bound. In HSE06 a band edge isn't well defined. In TASK the undoped host has a valley further into the gap than the edge that is followed.", "r²SCAN+rVV10": -13.31}, {"member": "Ta", "note": "In TASK the undoped host has a valley further into the gap than the edge that is followed.", "r²SCAN+rVV10": -11.07}, {"member": "W", "note": "In TASK other states lie between the host's edges, so the cell's own gap is narrower. In TASK the undoped host has a valley further into the gap than the edge that is followed.", "r²SCAN+rVV10": 0.11}, {"member": "Re", "note": "In TASK the undoped host has a valley further into the gap than the edge that is followed.", "r²SCAN+rVV10": -2.71}, {"member": "Os", "note": "It lowers its site's symmetry to the point group mm2. In HSE06 a band edge isn't well defined. In r²SCAN, TASK and LAK other states lie between the host's edges, so the cell's own gap is narrower. In TASK the undoped host has a valley further into the gap than the edge that is followed.", "r²SCAN+rVV10": -1.16}]}, {"quantity": "the Fermi level's depth into the valence band, in eV", "methods_and_checks": ["Plane-wave PAW calculations in VASP 6.6.1 (our patched build) of ordered supercells with the undoped lattice, on r²SCAN's structures (with rVV10 in a layered host), with no spin–orbit coupling. Our own script unfolds their bands onto the host's. The rise of the absorption edge, or of the Fermi level over the valence edge, missed our check: for 10 donors in oxides and GaN, HSE06's was always above the measured one, by a median of 0.24 eV, or 82%, and the meta-GGAs' by 0.23 to 0.29 eV. It had the right order in 39 of the 41 pairs of one lab's samples that differ by over 0.05 eV. Between two shapes of cell, for 120 donors and acceptors in r²SCAN, the dopant's effect on the Fermi level differed by a median of 0.006 eV (2% of its depth), and for one in ten by over 0.04 eV (9%). Its effect on the mass differed by under 4% of the mass for nine in ten. "], "members": [{"member": "V", "note": "In TASK the undoped host has a valley further into the gap than the edge that is followed.", "HSE06": 0.388, "r²SCAN": 0.351, "TASK": 0.364, "LAK": 0.353}, {"member": "Nb", "note": "In TASK the undoped host has a valley further into the gap than the edge that is followed.", "HSE06": 0.397, "r²SCAN": 0.358, "TASK": 0.372, "LAK": 0.36}, {"member": "Ta", "note": "In TASK the undoped host has a valley further into the gap than the edge that is followed.", "HSE06": 0.39, "r²SCAN": 0.352, "TASK": 0.365, "LAK": 0.354}], "agreement": {"margin": 0.03, "all methods": {"on_each_member's_sign": {"agree": 3, "disagree": 0}, "on_each_pair's_order": {"agree": 0, "disagree": 0, "too_close_to_tell": 3}}, "r²SCAN against HSE06": {"on_each_member's_sign": {"agree": 3, "disagree": 0}, "on_each_pair's_order": {"agree": 0, "disagree": 0, "too_close_to_tell": 3}, "mean_difference": -0.038, "mean_absolute_difference_as_percent_of_the_mean_size": 9.7, "mean_absolute_difference_in_changes_between_members_as_percent_of_their_mean_size": null}, "TASK against HSE06": {"on_each_member's_sign": {"agree": 3, "disagree": 0}, "on_each_pair's_order": {"agree": 0, "disagree": 0, "too_close_to_tell": 3}, "mean_difference": -0.0247, "mean_absolute_difference_as_percent_of_the_mean_size": 6.3, "mean_absolute_difference_in_changes_between_members_as_percent_of_their_mean_size": null}, "LAK against HSE06": {"on_each_member's_sign": {"agree": 3, "disagree": 0}, "on_each_pair's_order": {"agree": 0, "disagree": 0, "too_close_to_tell": 3}, "mean_difference": -0.036, "mean_absolute_difference_as_percent_of_the_mean_size": 9.2, "mean_absolute_difference_in_changes_between_members_as_percent_of_their_mean_size": null}}}, {"quantity": "the holes' optical mass, in free electron masses", "methods_and_checks": ["Plane-wave PAW calculations in VASP 6.6.1 (our patched build) of ordered supercells with the undoped lattice, on r²SCAN's structures (with rVV10 in a layered host), with no spin–orbit coupling. Our own script unfolds their bands onto the host's. The masses missed our check against measured plasma energies: for 10 pairs of host and dopant, HSE06's median error was 32%, and the meta-GGAs' 19 to 34%. In HSE06, Mo in In₂O₃ got no mass, and counts as a miss. P in Ge was within 1%, Sn in In₂O₃ about 10% too light, C in GaAs 45% too heavy, and Nb in SrTiO₃ 65% too light. Two labs' masses for Al in ZnO themselves differ by a factor of 1.8. Between two shapes of cell, for 120 donors and acceptors in r²SCAN, the dopant's effect on the Fermi level differed by a median of 0.006 eV (2% of its depth), and for one in ten by over 0.04 eV (9%). Its effect on the mass differed by under 4% of the mass for nine in ten."], "members": [{"member": "V", "note": "In TASK the undoped host has a valley further into the gap than the edge that is followed.", "HSE06": 0.79, "r²SCAN": 0.88, "TASK": 0.845, "LAK": 0.875}, {"member": "Nb", "note": "In TASK the undoped host has a valley further into the gap than the edge that is followed.", "HSE06": 0.778, "r²SCAN": 0.865, "TASK": 0.83, "LAK": 0.861}, {"member": "Ta", "note": "In TASK the undoped host has a valley further into the gap than the edge that is followed.", "HSE06": 0.79, "r²SCAN": 0.876, "TASK": 0.842, "LAK": 0.874}], "agreement": {"margin": 0.06, "all methods": {"on_each_member's_sign": {"agree": 3, "disagree": 0}, "on_each_pair's_order": {"agree": 0, "disagree": 0, "too_close_to_tell": 3}}, "r²SCAN against HSE06": {"on_each_member's_sign": {"agree": 3, "disagree": 0}, "on_each_pair's_order": {"agree": 0, "disagree": 0, "too_close_to_tell": 3}, "mean_difference": 0.0877, "mean_absolute_difference_as_percent_of_the_mean_size": 11.2, "mean_absolute_difference_in_changes_between_members_as_percent_of_their_mean_size": null}, "TASK against HSE06": {"on_each_member's_sign": {"agree": 3, "disagree": 0}, "on_each_pair's_order": {"agree": 0, "disagree": 0, "too_close_to_tell": 3}, "mean_difference": 0.053, "mean_absolute_difference_as_percent_of_the_mean_size": 6.7, "mean_absolute_difference_in_changes_between_members_as_percent_of_their_mean_size": null}, "LAK against HSE06": {"on_each_member's_sign": {"agree": 3, "disagree": 0}, "on_each_pair's_order": {"agree": 0, "disagree": 0, "too_close_to_tell": 3}, "mean_difference": 0.084, "mean_absolute_difference_as_percent_of_the_mean_size": 10.7, "mean_absolute_difference_in_changes_between_members_as_percent_of_their_mean_size": null}}}, {"quantity": "the holes' optical mass over that of the undoped host's rigid bands with as many, less one, in %", "methods_and_checks": ["Plane-wave PAW calculations in VASP 6.6.1 (our patched build) of ordered supercells with the undoped lattice, on r²SCAN's structures (with rVV10 in a layered host), with no spin–orbit coupling. Our own script unfolds their bands onto the host's. Between two shapes of cell, for 120 donors and acceptors in r²SCAN, the dopant's effect on the Fermi level differed by a median of 0.006 eV (2% of its depth), and for one in ten by over 0.04 eV (9%). Its effect on the mass differed by under 4% of the mass for nine in ten."], "members": [{"member": "V", "note": "In TASK the undoped host has a valley further into the gap than the edge that is followed.", "HSE06": 1.0, "r²SCAN": 5.0, "TASK": 5.0, "LAK": 5.0}, {"member": "Nb", "note": "In TASK the undoped host has a valley further into the gap than the edge that is followed.", "HSE06": -1.0, "r²SCAN": 3.0, "TASK": 3.0, "LAK": 3.0}, {"member": "Ta", "note": "In TASK the undoped host has a valley further into the gap than the edge that is followed.", "HSE06": 1.0, "r²SCAN": 4.0, "TASK": 5.0, "LAK": 5.0}], "agreement": {"margin": 8.0, "all methods": {"on_each_member's_sign": {"agree": 0, "disagree": 0, "too_close_to_tell": 3}, "on_each_pair's_order": {"agree": 0, "disagree": 0, "too_close_to_tell": 3}}, "r²SCAN against HSE06": {"on_each_member's_sign": {"agree": 0, "disagree": 0, "too_close_to_tell": 3}, "on_each_pair's_order": {"agree": 0, "disagree": 0, "too_close_to_tell": 3}, "mean_difference": 3.67, "mean_absolute_difference_as_percent_of_the_mean_size": null, "mean_absolute_difference_in_changes_between_members_as_percent_of_their_mean_size": null}, "TASK against HSE06": {"on_each_member's_sign": {"agree": 0, "disagree": 0, "too_close_to_tell": 3}, "on_each_pair's_order": {"agree": 0, "disagree": 0, "too_close_to_tell": 3}, "mean_difference": 4.0, "mean_absolute_difference_as_percent_of_the_mean_size": null, "mean_absolute_difference_in_changes_between_members_as_percent_of_their_mean_size": null}, "LAK against HSE06": {"on_each_member's_sign": {"agree": 0, "disagree": 0, "too_close_to_tell": 3}, "on_each_pair's_order": {"agree": 0, "disagree": 0, "too_close_to_tell": 3}, "mean_difference": 4.0, "mean_absolute_difference_as_percent_of_the_mean_size": null, "mean_absolute_difference_in_changes_between_members_as_percent_of_their_mean_size": null}}}, {"quantity": "the scattering potential for holes, in eV Å³", "methods_and_checks": ["Plane-wave PAW calculations in VASP 6.6.1 (our patched build) of ordered supercells with the undoped lattice, on r²SCAN's structures (with rVV10 in a layered host), with no spin–orbit coupling. Our own script unfolds their bands onto the host's. The array folds host states near the valence edge onto each other, and the dopant's self-consistent potential mixes them. The scattering potential is the root-mean-square matrix element between those that first become nearly level, about 0.62 eV from the edge and 0.66 Å⁻¹ apart, times the cell's volume. Where a second band is nearly level at the same wavevector, the mean includes the element with it too, which may be zero by symmetry. In the Born approximation the rate of scattering between them goes as its square. It isn't a mobility, and says nothing of scattering between other states. It's left out where the dopant mixes them strongly with further levels. It hasn't been checked against measurements."], "members": [{"member": "V", "note": "In TASK the undoped host has a valley further into the gap than the edge that is followed.", "HSE06": 110.0, "r²SCAN": 77.0, "TASK": 87.0, "LAK": 81.0}, {"member": "Nb", "note": "In TASK the undoped host has a valley further into the gap than the edge that is followed.", "HSE06": 100.0, "r²SCAN": 81.0, "TASK": 89.0, "LAK": 84.0}, {"member": "Ta", "note": "In TASK the undoped host has a valley further into the gap than the edge that is followed.", "HSE06": 110.0, "r²SCAN": 84.0, "TASK": 94.0, "LAK": 89.0}], "agreement": {"margin": 10.0, "all methods": {"on_each_member's_sign": {"agree": 3, "disagree": 0}, "on_each_pair's_order": {"agree": 0, "disagree": 0, "too_close_to_tell": 3}}, "r²SCAN against HSE06": {"on_each_member's_sign": {"agree": 3, "disagree": 0}, "on_each_pair's_order": {"agree": 0, "disagree": 0, "too_close_to_tell": 3}, "mean_difference": -26.0, "mean_absolute_difference_as_percent_of_the_mean_size": 24.4, "mean_absolute_difference_in_changes_between_members_as_percent_of_their_mean_size": null}, "TASK against HSE06": {"on_each_member's_sign": {"agree": 3, "disagree": 0}, "on_each_pair's_order": {"agree": 0, "disagree": 0, "too_close_to_tell": 3}, "mean_difference": -16.7, "mean_absolute_difference_as_percent_of_the_mean_size": 15.6, "mean_absolute_difference_in_changes_between_members_as_percent_of_their_mean_size": null}, "LAK against HSE06": {"on_each_member's_sign": {"agree": 3, "disagree": 0}, "on_each_pair's_order": {"agree": 0, "disagree": 0, "too_close_to_tell": 3}, "mean_difference": -22.0, "mean_absolute_difference_as_percent_of_the_mean_size": 20.6, "mean_absolute_difference_in_changes_between_members_as_percent_of_their_mean_size": null}}}]}